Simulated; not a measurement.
{"formula": "AlSb", "space_group": "P4_2/mnm", "property": "Bader charges", "method": {"name": "r²SCAN+rVV10, with Bader's analysis of the density", "program": "our DFT code", "known_error": "In our tests on over 100 crystals, our DFT code's and VASP's mean charges of an element differed by 0.01 e in the median, and by about 0.3 e at most, in perchlorates, where our DFT code's match a calculation with all the electrons."}, "notes": ["A Bader charge is not an oxidation state: in a salt it's usually smaller, and in an alloy it also counts how the atoms share the space.", "Our own script averages the atoms' charges, and gives any maximum of the density on a bond between two like atoms of a non-metal or metalloid to those atoms.", "The values leave out spin–orbit coupling.", "The remaining notes are on the crystal's structure and ground state.", "Without spin–orbit coupling, a narrow gap in r²SCAN+rVV10 of a compound of Sb, Te, Hg or Tl can be too wide as well as too narrow.", "With spin–orbit coupling a gap in r²SCAN+rVV10 is usually too narrow, so it needn't be nearer the real one than the gap without."], "values": {"mean_charges_e": {"Al": 1.8, "Sb": -1.8}, "mean_basin_volumes_Å3": {"Al": 10.5, "Sb": 50.8}}, "structure": {"cell": {"a": 7.489, "c": 4.374}, "sites": [["Al", "4f", 0.1721, 0.1721, 0], ["Sb", "4g", 0.1864, 0.8136, 0]], "relaxed_in": "r²SCAN+rVV10", "starting_structure": "a calculated one from the Alexandria database"}, "ground_state": {"method": "r²SCAN+rVV10", "program": "our DFT code", "energy_above_hull_meV_per_atom": 84, "magnetic_order": "none"}, "notes_on_the_results": {"notes": ["The remaining notes are on the crystal's structure and ground state.", "The crystal lies 84 meV per atom above another structure of this formula, a measured one (COD 9008832) in space group F-43m."]}, "run_times": {"this_property": ["Our DFT code, r²SCAN+rVV10 single point with Bader charges (8 atoms, 160 k-points): 15 s on 4 vCPUs (AMD EPYC)."]}}